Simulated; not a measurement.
{"series": "The ions of AlCpMeₙ, in the gas", "what_changes": "the number of Me ligands, n", "about": "These values are gathered from the members' own records, and the series may have further members that aren't given here. A pair of members is compared in the methods that have both. The methods disagree on it if two put it in opposite orders, each by more than any stated margin, and it's otherwise too close to tell if one is within that margin. Signs are counted likewise. A percentage is null where the mean size is within the margin. Agreement between methods doesn't show that they're right.", "quantities": [{"quantity": "the vertical ionisation energy, in eV", "methods_and_checks": ["Single points in PySCF, in a triple-zeta basis with diffuse functions (quadruple zeta for CCSD(T)), on ωB97X-D3(BJ) structures, with a shared spin–orbit shift and, unless the value is vertical, zero-point energy. A member may never have been made. The check that follows covers only the members that are marked as within it. On 58 measured vertical ionisation energies of main-group molecules (all closed-shell, and mostly halides, hydrides and organics), ωB97M-V is off by a mean of 0.14 eV (1.3%), which passes the limit of 3% that was set beforehand, as do its trends."], "members": [{"member": "AlCp", "ωB97M-V": 8.07, "PBE0-D3(BJ)": 7.89, "r²SCAN-D4": 7.74, "B2GP-PLYP-D3(BJ)": 7.92, "CCSD(T)": 8.01}, {"member": "AlCpMe2", "ωB97M-V": 8.18, "PBE0-D3(BJ)": 7.91, "r²SCAN-D4": 7.77, "B2GP-PLYP-D3(BJ)": 8.13, "CCSD(T)": 8.25}], "agreement": {"margin": 0.05, "all methods": {"on_each_member's_sign": {"agree": 2, "disagree": 0}, "on_each_pair's_order": {"agree": 0, "disagree": 0, "too_close_to_tell": 1}}, "PBE0-D3(BJ) against ωB97M-V": {"on_each_member's_sign": {"agree": 2, "disagree": 0}, "on_each_pair's_order": {"agree": 0, "disagree": 0, "too_close_to_tell": 1}, "mean_difference": -0.225, "mean_absolute_difference_as_percent_of_the_mean_size": 2.8, "mean_absolute_difference_in_changes_between_members_as_percent_of_their_mean_size": 81.8}, "r²SCAN-D4 against ωB97M-V": {"on_each_member's_sign": {"agree": 2, "disagree": 0}, "on_each_pair's_order": {"agree": 0, "disagree": 0, "too_close_to_tell": 1}, "mean_difference": -0.37, "mean_absolute_difference_as_percent_of_the_mean_size": 4.6, "mean_absolute_difference_in_changes_between_members_as_percent_of_their_mean_size": 72.7}, "B2GP-PLYP-D3(BJ) against ωB97M-V": {"on_each_member's_sign": {"agree": 2, "disagree": 0}, "on_each_pair's_order": {"agree": 1, "disagree": 0}, "mean_difference": -0.1, "mean_absolute_difference_as_percent_of_the_mean_size": 1.2, "mean_absolute_difference_in_changes_between_members_as_percent_of_their_mean_size": 90.9}, "CCSD(T) against ωB97M-V": {"on_each_member's_sign": {"agree": 2, "disagree": 0}, "on_each_pair's_order": {"agree": 1, "disagree": 0}, "mean_difference": 0.005, "mean_absolute_difference_as_percent_of_the_mean_size": 0.8, "mean_absolute_difference_in_changes_between_members_as_percent_of_their_mean_size": 118.2}}}, {"quantity": "the adiabatic ionisation energy, in eV", "methods_and_checks": ["Single points in PySCF, in a triple-zeta basis with diffuse functions (quadruple zeta for CCSD(T)), on ωB97X-D3(BJ) structures, with a shared spin–orbit shift and, unless the value is vertical, zero-point energy. A member may never have been made. Each ion has the lowest form that any start reached. Other isomers weren't searched for, and may lie lower. The check that follows covers only the members that are marked as within it. On 34 measured adiabatic ionisation energies of main-group molecules (mostly small hydrides, halides and alkyls, and none of Ga, In, Sn or Zn), ωB97M-V is off by a mean of 0.16 eV (1.6%), which passes the limit of 3% that was set beforehand, as do its trends."], "members": [{"member": "AlCp", "ωB97M-V": 7.69, "PBE0-D3(BJ)": 7.48, "r²SCAN-D4": 7.34, "B2GP-PLYP-D3(BJ)": 7.56, "CCSD(T)": 7.64}, {"member": "AlCpMe2", "ωB97M-V": 7.99, "PBE0-D3(BJ)": 7.77, "r²SCAN-D4": 7.69, "B2GP-PLYP-D3(BJ)": 7.93, "CCSD(T)": 8.05}], "agreement": {"margin": 0.05, "all methods": {"on_each_member's_sign": {"agree": 2, "disagree": 0}, "on_each_pair's_order": {"agree": 1, "disagree": 0}}, "PBE0-D3(BJ) against ωB97M-V": {"on_each_member's_sign": {"agree": 2, "disagree": 0}, "on_each_pair's_order": {"agree": 1, "disagree": 0}, "mean_difference": -0.215, "mean_absolute_difference_as_percent_of_the_mean_size": 2.7, "mean_absolute_difference_in_changes_between_members_as_percent_of_their_mean_size": 3.3}, "r²SCAN-D4 against ωB97M-V": {"on_each_member's_sign": {"agree": 2, "disagree": 0}, "on_each_pair's_order": {"agree": 1, "disagree": 0}, "mean_difference": -0.325, "mean_absolute_difference_as_percent_of_the_mean_size": 4.1, "mean_absolute_difference_in_changes_between_members_as_percent_of_their_mean_size": 16.7}, "B2GP-PLYP-D3(BJ) against ωB97M-V": {"on_each_member's_sign": {"agree": 2, "disagree": 0}, "on_each_pair's_order": {"agree": 1, "disagree": 0}, "mean_difference": -0.095, "mean_absolute_difference_as_percent_of_the_mean_size": 1.2, "mean_absolute_difference_in_changes_between_members_as_percent_of_their_mean_size": 23.3}, "CCSD(T) against ωB97M-V": {"on_each_member's_sign": {"agree": 2, "disagree": 0}, "on_each_pair's_order": {"agree": 1, "disagree": 0}, "mean_difference": 0.005, "mean_absolute_difference_as_percent_of_the_mean_size": 0.7, "mean_absolute_difference_in_changes_between_members_as_percent_of_their_mean_size": 36.7}}}, {"quantity": "the peak of the total cross section for ionisation by electrons, in Å²", "methods_and_checks": ["The binary-encounter-Bethe (BEB) model, on PySCF's Hartree–Fock orbitals with its threshold moved to DFT's ionisation energy, or on G₀W₀'s levels from ωB97X-D3(BJ). Both have core potentials beyond Ne. On 13 measured peak cross sections of main-group molecules (etchants, CO2 and halides of Si, Ga, Ge and Sn), BEB on Hartree–Fock's levels is off by a mean of 1.54 Å² (20.6%), and it misses the limits that were set beforehand (20% in values, 50% in their differences, and 85% of those with the right sign). On those 13, BEB on G₀W₀'s levels is off by 22.7%, and misses the limits too. On 7 more (alcohols, oxides of nitrogen and C2H2), which are too few to judge, the two are off by 12.5% and 20.6%, or 16.1% and 19.5% with a rough value for SiMe4."], "members": [{"member": "AlCp", "BEB on Hartree–Fock's levels": 14.2, "BEB on G₀W₀'s levels": 15.6}, {"member": "AlCpMe2", "BEB on Hartree–Fock's levels": 19.7, "BEB on G₀W₀'s levels": 21.9}], "agreement": {"BEB on G₀W₀'s levels against BEB on Hartree–Fock's levels": {"on_each_member's_sign": {"agree": 2, "disagree": 0}, "on_each_pair's_order": {"agree": 1, "disagree": 0}, "mean_difference": 1.8, "mean_absolute_difference_as_percent_of_the_mean_size": 10.6, "mean_absolute_difference_in_changes_between_members_as_percent_of_their_mean_size": 14.5}}}, {"quantity": "the mean static electronic polarisability, in Å³", "methods_and_checks": ["ωB97M-V without its VV10 term, in PySCF, with all electrons in x2c-TZVPPall and diffuse functions. The polarisability is the electronic part alone, from the dipole in small static fields. The check that follows covers only the members that are marked as within it. On 16 measured polarisabilities (of hydrides, halides, three metallocenes and OsO4), ωB97M-V is off by a mean of 0.31 Å³ (3.6%), which passes the limit of 6% that was set beforehand, as do its trends."], "members": [{"member": "AlCp", "ωB97M-V": 13.5}, {"member": "AlCpMe2", "ωB97M-V": 15.3}]}]}